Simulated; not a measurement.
{"film": "amorphous AlN", "guest": "Zr", "charge": "+2", "method": "Plane-wave PAW DFT in our DFT code, at Γ, in fixed periodic cells with one added atom of the guest. Many starts were proposed by a learned potential, and r²SCAN found every structure here, with a cutoff of 330 eV, coarse grids and a held total spin. Energies are single points at those structures, with a free spin and the program's search for lower electronic states, in r²SCAN, r²SCAN+rVV10 and PBEsol at 570 eV, and in HSE06 and DD-PBE0 at 510 eV. (The cutoffs are smooth, and the program's warnings quote their upper ends, 10% higher.) Another method may prefer another site, spin or path than r²SCAN's. DD-PBE0 is PBE0 with 1/ε∞ of exact exchange, here 0.23. A full shell with a wide gap was tested for a magnetic state only in r²SCAN. There is no spin–orbit coupling, and no thermal or zero-point term. A cell's highest filled and lowest empty Kohn–Sham levels are given where they lie at the guest, shifted for its images, which can put them outside the gap.", "cells": "The film is modelled by 6 periodic cells, with no surface, which were chosen from 12 for a low energy and a wide gap. First the learned potential PET-MAD-S 1.6 quenched them from the melt at a median rate of about 100 K/ps, with springs to keep hot anions from pairing. r²SCAN, in an earlier build of our DFT code, then aged each by keeping whichever of over 100 local disturbances lowered it, and r²SCAN+rVV10 relaxed it to zero stress. This record uses 3 of them.", "check_against_measurements": "This film and charge haven't been checked. In the method's main check, which it missed, singly charged ions' barriers in SiO₂ and As₂Se₃ were about a quarter too low. Six looser comparisons were from 56% too low to 31% too high, and four disputed or doubtful measurements were missed by factors of 2 to 9.", "known_errors": "Cells' barriers scatter by a median 21% of their mean. A missed chain leaves a barrier too high, and a missed site too low. Searched twice as hard from another seed, 11 barriers under 2.8 eV moved by a mean of 7% (37% at worst). Higher ones are usually too high: 11 moved by a mean of 12% (39% at worst), mostly downwards. The RPA, at r²SCAN's structures, differed from 113 full shells' barriers by a mean of 4%, and VASP's r²SCAN from 14 barriers by 1%. In cells four times as large, 9 barriers at charge +1 moved by a mean of 1.4%, and 3 other saddles weren't found again. Real films have rarer and deeper traps, and other defects, than a few small cells do.", "film_alone": {"atoms_in_a_cell": {"Al": 54, "N": 54}, "density_g_per_cm3": 3.11, "r²SCAN_permittivity_at_Γ_as_a_median_of_three_cells": {"static": 9.71, "optical": 4.26}, "gap_at_Γ_eV": {"r²SCAN": 2.81, "r²SCAN+rVV10": 2.77, "PBEsol": 2.27, "HSE06": 3.54, "DD-PBE0": 4.12}}, "definitions": "A cell's barrier is the highest top on the lowest chain of hops found that takes the guest from its lowest site to a site at least 10 Å away, and counts from the lowest site. The search, in r²SCAN, pulled the guest from the low sites in many directions, ran elastic bands between some of them, converged the saddles that mattered, and relaxed to both sides of each. The other methods were run only at the first site and r²SCAN's one or two highest tops, so they can miss their own highest. It's that atom's own barrier, with no field and no other defect. The charge is the whole cell's, and the barrier has no correction for its images. The film's strain energy is that of its atoms as they stand, with the guest taken away, over the untouched film. Its lasting change compares the last site with the first, each emptied and relaxed. Two of the film's atoms count as bonded up to 0.33 Å over their covalent radii's sum, unless both are Si, Ge, B or P and they share two or more N, O or C neighbours. A bond is listed as broken or made only if their distance also changes by over 0.5 Å, and a metal's contacts with metals, Si or Ge aren't listed.", "this_charge's_mean_energy_over_the_stablest_at_mid-gap_eV": {"r²SCAN": 0.0, "HSE06": 0.0}, "mean_barrier_eV": {"r²SCAN": 4.16, "r²SCAN+rVV10": 4.15, "PBEsol": 3.9, "HSE06": 4.15, "DD-PBE0": 4.14}, "methods_spread_percent_of_r²SCAN's": 6, "methods_agree_on_the_cells'_order": true, "rates": {"about": "log₁₀ of the rate a second of such a move, from each method's mean barrier, with an assumed prefactor of 10¹³ a second, no field, and the film and the charge unchanged. An error of 0.2 eV is 1.5 powers of ten at 400 °C.", "100 °C": {"r²SCAN": -43.2, "r²SCAN+rVV10": -43.1, "PBEsol": -39.7, "HSE06": -43.1, "DD-PBE0": -42.9, "r²SCAN's_slowest_and_fastest_cells": [-48.1, -35.0]}, "400 °C": {"r²SCAN": -18.1, "r²SCAN+rVV10": -18.1, "PBEsol": -16.2, "HSE06": -18.1, "DD-PBE0": -18.0, "r²SCAN's_slowest_and_fastest_cells": [-20.9, -13.6]}}, "by_cell": {"cell 1": {"search": "10 paths that a learned potential proposed, 478 pulls and 21 bands met 193 sites and 64 converged saddles, in 18,721 force calls, of which the last 4,177 gained little or nothing.", "barrier_eV": {"r²SCAN": 3.56, "r²SCAN+rVV10": 3.57, "PBEsol": 3.43, "HSE06": 3.5, "DD-PBE0": 3.51}, "r²SCAN": {"lowest_site": {"film's_bonds_changed": {"broken": {"Al–N": 8}, "made": {"Al–N": 6}}, "neighbours_Å": "N 2.10, N 2.10, N 2.25, N 2.25, N 2.50", "guest's_Bader_charge_e": 2.25, "cell's_moment_μB": 0, "film's_strain_energy_eV": 7.9, "atoms_within_3.6_Å_of_the_guest_xyz": "N 1.37 -0.72 1.42; N 1.56 -0.51 -1.31; N -1.97 -0.39 1.00; N -1.00 0.75 -1.87; N 0.70 2.10 1.17; Al -1.52 -1.03 -2.07; Al 2.68 -1.01 0.10; Al 2.14 0.96 1.74; Al -2.03 1.43 1.54; Al 0.92 -2.04 -2.06; Al -1.75 2.40 -1.52; Al 0.66 -1.52 2.90; Al 1.12 3.22 -0.35; Al 2.44 0.70 -2.45"}, "highest_top": {"distance_from_the_lowest_site_Å": 9.0, "film's_bonds_changed_since_then": {"broken": {"Al–N": 8}, "made": {"Al–N": 8}}, "neighbours_Å": "N 2.01, N 2.07, N 2.10, N 2.25, N 2.52, N 2.91", "cell's_moment_μB": 0, "film's_strain_energy_eV": 9.41, "atoms_within_3.6_Å_of_the_guest_xyz": "N -0.32 -1.33 1.47; N 1.90 -0.53 -0.63; N 0.04 1.49 -1.48; N -1.03 -1.38 -1.45; N -0.62 1.82 1.64; Al 1.90 1.38 -1.14; Al -0.45 0.08 -2.60; Al -0.93 0.11 2.54; Al -0.92 -2.55 0.15; N -2.80 0.71 -0.30; Al -1.92 2.24 0.17; Al -2.81 -1.02 -0.96; Al 2.76 -1.24 1.00; N 2.31 2.37 0.32; Al 1.16 2.86 1.77"}, "hops": [{"top_eV": 3.29, "neighbours_at_the_top_Å": "N 2.07, N 2.07, N 2.10, N 2.50, N 2.74", "next_site_eV": 1.44, "neighbours_there_Å": "N 2.00, N 2.13, N 2.16, N 2.19, N 2.98", "guest_moves_Å": 2.9, "film's_largest_move_Å": 2.4, "lesser_sites_passed": 4}, {"top_eV": 2.97, "neighbours_at_the_top_Å": "N 2.01, N 2.12, N 2.33, N 2.51, Al 2.70, Al 2.80, N 3.04", "next_site_eV": 1.95, "neighbours_there_Å": "N 1.93, N 2.01, N 2.17, N 2.44, Al 2.70, Al 2.71", "guest_moves_Å": 3.5, "film's_largest_move_Å": 2.4, "lesser_sites_passed": 2}, {"top_eV": 2.91, "top_is": "the highest point of a pull or a band, as no saddle converged", "neighbours_at_the_top_Å": "N 1.90, N 2.21, N 2.40, Al 2.55, N 2.56, Al 2.81, N 2.96", "next_site_eV": 0.58, "neighbours_there_Å": "N 2.10, N 2.12, N 2.16, N 2.71, Al 2.76", "guest_moves_Å": 1.8, "film's_largest_move_Å": 2.1}, {"top_eV": 3.34, "neighbours_at_the_top_Å": "N 2.07, N 2.11, N 2.35, Al 2.65, N 2.83, Al 3.23", "next_site_eV": 1.18, "neighbours_there_Å": "N 2.01, N 2.21, N 2.22, N 2.25, Al 3.02", "guest_moves_Å": 0.3, "film's_largest_move_Å": 3.4, "lesser_sites_passed": 2}, {"top_eV": 3.56, "neighbours_at_the_top_Å": "N 2.01, N 2.07, N 2.10, N 2.25, N 2.52, N 2.91", "next_site_eV": 2.16, "neighbours_there_Å": "N 2.05, N 2.10, N 2.15, N 2.27, N 2.67, N 2.76", "guest_moves_Å": 3.3, "film's_largest_move_Å": 2.5, "lesser_sites_passed": 5}, {"top_eV": 3.16, "neighbours_at_the_top_Å": "N 2.00, N 2.01, N 2.12, N 2.43, N 2.75", "next_site_eV": 3.05, "neighbours_there_Å": "N 2.01, N 2.01, N 2.11, N 2.18, N 2.80", "guest_moves_Å": 1.4, "film's_largest_move_Å": 1.4, "lesser_sites_passed": 1}], "film's_bonds_changed_at_the_end": {"broken": {"Al–N": 10}, "made": {"Al–N": 11}}, "lasting_change_in_the_film_eV": 1.6}}, "cell 2": {"search": "8 paths that a learned potential proposed, 386 pulls and 19 bands met 234 sites and 55 converged saddles, in 17,942 force calls, of which the last 1,319 gained little or nothing.", "barrier_eV": {"r²SCAN": 4.52, "r²SCAN+rVV10": 4.52, "PBEsol": 4.35, "HSE06": 4.58, "DD-PBE0": 4.57}, "r²SCAN": {"lowest_site": {"film's_bonds_changed": {"broken": {"Al–N": 8}, "made": {"Al–N": 6}}, "neighbours_Å": "N 2.05, N 2.16, N 2.16, N 2.46, N 2.48, N 2.50", "guest's_Bader_charge_e": 2.38, "cell's_moment_μB": 0, "film's_strain_energy_eV": 8.54, "atoms_within_3.6_Å_of_the_guest_xyz": "N -1.13 1.26 1.15; N -1.50 -1.52 0.31; N -0.71 0.57 -1.96; N 1.83 1.17 -1.15; N 1.27 -1.67 -1.32; N 1.79 0.68 1.60; Al -0.19 -1.05 -2.62; Al 1.93 2.09 0.39; Al 0.63 1.84 -2.37; N 0.89 -2.37 1.77; Al -0.91 -2.17 2.09; Al 2.86 -0.41 -1.26; Al 1.92 -0.99 2.31; Al -3.17 -0.56 0.19; Al 1.15 -3.05 0.04; Al -1.35 0.65 3.02; Al -2.56 2.29 0.49; Al -1.61 -3.03 -0.83; Al -0.46 2.92 1.97; Al -2.35 1.27 -2.41"}, "highest_top": {"distance_from_the_lowest_site_Å": 2.3, "film's_bonds_changed_since_then": {"broken": {"Al–N": 10}, "made": {"Al–N": 8}}, "neighbours_Å": "N 2.05, N 2.07, N 2.09, N 2.42, N 2.81", "guest's_Bader_charge_e": 2.27, "cell's_moment_μB": 0, "lowest_empty_level": {"over_the_film's_valence_edge_eV": 1.64, "share_on_the_guest": 0.58}, "film's_strain_energy_eV": 9.79, "atoms_within_3.6_Å_of_the_guest_xyz": "N -0.33 -0.87 -1.82; N 0.40 -1.90 0.71; N 0.19 2.00 0.57; N -2.21 0.88 -0.42; Al -1.08 2.38 -0.75; Al 2.19 -1.31 0.97; Al 0.35 -2.49 -1.16; N 2.59 -0.84 -0.70; Al -2.23 -0.42 -1.82; Al 0.35 0.52 -2.92; Al -0.82 2.04 2.24; Al -0.89 -2.53 1.82; N -0.64 2.08 -2.56; N -2.50 -1.43 1.76; Al -3.19 0.18 1.17; N 0.19 0.93 3.32; N 2.87 0.07 1.92; N 2.05 1.07 -2.76"}, "hops": [{"top_eV": 4.52, "neighbours_at_the_top_Å": "N 2.05, N 2.07, N 2.09, N 2.42, N 2.81", "next_site_eV": 2.07, "neighbours_there_Å": "N 2.06, N 2.08, N 2.11, N 2.16, N 2.29", "guest_moves_Å": 4.0, "film's_largest_move_Å": 1.9, "lesser_sites_passed": 6}, {"top_eV": 3.34, "neighbours_at_the_top_Å": "N 2.07, N 2.08, N 2.11, N 2.17, N 2.26", "next_site_eV": 2.83, "neighbours_there_Å": "N 2.00, N 2.07, N 2.13, N 2.21, N 2.25", "guest_moves_Å": 0.1, "film's_largest_move_Å": 1.2}, {"top_eV": 4.4, "neighbours_at_the_top_Å": "N 2.03, N 2.06, N 2.10, N 2.38, N 2.53, N 2.60", "next_site_eV": 0.29, "neighbours_there_Å": "N 2.10, N 2.11, N 2.11, N 2.23, N 2.30", "guest_moves_Å": 2.2, "film's_largest_move_Å": 2.1, "lesser_sites_passed": 3}, {"top_eV": 3.13, "neighbours_at_the_top_Å": "N 2.07, N 2.11, N 2.53, N 2.59, N 2.66, Al 2.84, Al 2.99", "next_site_eV": 1.79, "neighbours_there_Å": "N 2.03, N 2.06, N 2.08, N 2.35, N 2.52", "guest_moves_Å": 3.0, "film's_largest_move_Å": 3.1, "lesser_sites_passed": 5}, {"top_eV": 3.0, "neighbours_at_the_top_Å": "N 1.96, N 2.04, N 2.06, N 2.48", "next_site_eV": 0.24, "neighbours_there_Å": "N 2.04, N 2.06, N 2.17, N 2.17, N 2.56", "guest_moves_Å": 2.2, "film's_largest_move_Å": 1.5, "lesser_sites_passed": 1}, {"top_eV": 2.33, "neighbours_at_the_top_Å": "N 1.97, N 1.99, N 2.07, N 2.89, N 3.00, Al 3.16", "next_site_eV": 2.14, "neighbours_there_Å": "N 1.98, N 2.02, N 2.11, N 2.51, N 2.73", "guest_moves_Å": 1.6, "film's_largest_move_Å": 0.3}], "film's_bonds_changed_at_the_end": {"broken": {"Al–N": 14}, "made": {"Al–N": 14}}, "lasting_change_in_the_film_eV": 0.7}}, "cell 3": {"search": "11 paths that a learned potential proposed, 235 pulls and 16 bands met 152 sites and 37 converged saddles, in 10,859 force calls, of which the last 4,864 gained little or nothing.", "barrier_eV": {"r²SCAN": 4.39, "r²SCAN+rVV10": 4.36, "PBEsol": 3.92, "HSE06": 4.37, "DD-PBE0": 4.35}, "r²SCAN": {"lowest_site": {"film's_bonds_changed": {"broken": {"Al–N": 4}, "made": {"Al–N": 2}}, "neighbours_Å": "N 2.01, N 2.07, N 2.08, N 2.32, Al 2.60", "cell's_moment_μB": 0, "lowest_empty_level": {"over_the_film's_valence_edge_eV": 1.73, "share_on_the_guest": 0.31}, "film's_strain_energy_eV": 7.21, "atoms_within_3.6_Å_of_the_guest_xyz": "N -0.79 0.12 1.84; N 0.98 -1.75 -0.54; N 1.12 1.69 -0.44; N -1.62 -0.71 -1.51; Al -1.98 1.12 -1.26; Al -0.38 2.82 -0.29; Al -0.34 -2.19 -1.84; Al 2.67 -1.16 -1.04; Al -2.43 1.17 1.64; Al 2.71 1.52 0.60; Al 0.53 0.65 3.08; Al -1.90 -1.28 2.52; N -2.66 -1.94 0.91; Al -3.32 -0.84 -0.40; Al 1.03 2.39 -2.27; Al 1.38 -3.11 0.74; N -3.36 0.96 0.03; N 2.20 1.49 2.42"}, "highest_top": {"distance_from_the_lowest_site_Å": 4.6, "film's_bonds_changed_since_then": {"broken": {"Al–N": 9}, "made": {"Al–N": 10}}, "neighbours_Å": "N 2.00, N 2.06, N 2.28, Al 2.63, Al 2.65, N 2.99", "guest's_Bader_charge_e": 1.2, "cell's_moment_μB": 0, "highest_filled_level": {"over_the_film's_valence_edge_eV": 0.5, "share_on_the_guest": 0.21}, "film's_strain_energy_eV": 10.17, "atoms_within_3.6_Å_of_the_guest_xyz": "N 1.55 1.22 -0.32; N -1.84 -0.44 -0.81; N 1.56 -1.65 -0.11; Al 0.14 -2.60 0.36; Al -0.49 -1.23 2.30; Al 2.68 -0.19 -0.49; Al -1.63 0.79 -2.14; N 0.91 -0.01 2.85; N -1.50 1.89 1.89; Al 1.09 2.56 -1.39; N -0.29 2.05 -2.58; Al -2.18 -2.27 -1.10; N 0.34 -1.78 -2.84; Al 0.09 1.75 2.89; Al -2.82 1.85 0.61"}, "hops": [{"top_eV": 3.93, "neighbours_at_the_top_Å": "N 2.04, N 2.07, N 2.14, N 2.31, N 2.47, Al 2.51", "next_site_eV": 1.55, "neighbours_there_Å": "N 2.14, N 2.21, N 2.21, N 2.25, N 2.50, N 3.02", "guest_moves_Å": 3.3, "film's_largest_move_Å": 2.5, "lesser_sites_passed": 4}, {"top_eV": 4.39, "neighbours_at_the_top_Å": "N 2.00, N 2.06, N 2.28, Al 2.63, Al 2.65, N 2.99", "next_site_eV": 1.83, "neighbours_there_Å": "N 1.96, N 2.29, N 2.31, Al 2.51, N 2.65, Al 2.97, N 3.04", "guest_moves_Å": 3.2, "film's_largest_move_Å": 2.1, "lesser_sites_passed": 3}, {"top_eV": 4.16, "neighbours_at_the_top_Å": "N 1.99, N 2.22, N 2.42, N 2.54, Al 2.55, Al 2.62", "next_site_eV": 0.94, "neighbours_there_Å": "N 2.01, N 2.13, N 2.15, N 2.20, Al 2.74", "guest_moves_Å": 1.0, "film's_largest_move_Å": 3.1, "lesser_sites_passed": 2}, {"top_eV": 2.35, "neighbours_at_the_top_Å": "N 2.05, N 2.13, N 2.17, N 2.20, N 2.52", "next_site_eV": 0.07, "neighbours_there_Å": "N 2.09, N 2.16, N 2.18, N 2.19, N 2.38, N 2.40", "guest_moves_Å": 1.7, "film's_largest_move_Å": 1.9, "lesser_sites_passed": 2}, {"top_eV": 3.08, "neighbours_at_the_top_Å": "N 2.10, N 2.11, N 2.18, N 2.41, N 2.55, Al 2.72, Al 2.76, N 2.92", "next_site_eV": 1.5, "neighbours_there_Å": "N 1.98, N 2.06, N 2.16, Al 2.53, N 2.62, N 2.72, Al 2.82, Al 2.93", "guest_moves_Å": 2.5, "film's_largest_move_Å": 1.5, "lesser_sites_passed": 3}, {"top_eV": 2.8, "neighbours_at_the_top_Å": "N 2.09, N 2.23, N 2.34, N 2.37, N 2.43, Al 2.53, N 2.71", "next_site_eV": 2.62, "neighbours_there_Å": "N 2.12, N 2.13, N 2.24, N 2.27, N 2.42, Al 2.58", "guest_moves_Å": 1.4, "film's_largest_move_Å": 1.8}], "film's_bonds_changed_at_the_end": {"broken": {"Al–N": 5}, "made": {"Al–N": 5}}, "lasting_change_in_the_film_eV": 1.44}}}, "doubts": ["Some of these results are doubtful; see the notes after them."], "notes_on_the_results": {"doubts": ["In cell 1 the guest leaves the film damaged, so a lower way probably exists, which may be a collective one.", "The search in cell 2 was still finding lower chains or sites near its end.", "In cell 3 the guest leaves the film damaged, so a lower way probably exists, which may be a collective one."]}, "run_times": ["further relaxations at one charge, in r²SCAN at the searches' cutoff, in our DFT code, 3 runs (109 atoms): 50 to 72 s each on one H100.", "a stretch of the search for hops, in r²SCAN at the searches' cutoff, in our DFT code, 7 runs (109 atoms): 355 to 1,131 s each on one H100.", "searches for saddles and their ends with a learned potential, and not DFT, 6 runs (109 atoms): 583 to 678 s each on one shared H100.", "saddles from proposed paths, in r²SCAN at the searches' cutoff, in our DFT code, 3 runs (109 atoms): 161 to 181 s each on one H100.", "bands that could complete a lower chain, in r²SCAN at the searches' cutoff, in our DFT code (109 atoms): 42 s on one H100.", "single points in r²SCAN, with the search for lower states, in our DFT code, 12 runs (108 to 109 atoms): 80 to 880 s each on 8 vCPUs (AMD EPYC 9755).", "single points in r²SCAN, then r²SCAN+rVV10, then PBEsol, with the search for lower states, in our DFT code, 7 runs (109 atoms): 151 to 232 s each on 8 vCPUs (AMD EPYC 9755).", "single points in HSE06, then DD-PBE0, with the search for lower states, in our DFT code, 7 runs (109 atoms): 23 to 40 s each on one H100.", "relaxations of the film with the guest taken out, in r²SCAN at the searches' cutoff, in our DFT code, 3 runs (108 atoms): 231 to 437 s each on 4 vCPUs (AMD EPYC 9755)."]}